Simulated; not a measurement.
{"formula": "ZnAl2VO6", "space_group": "C2/c", "property": "electric field gradients and quadrupole couplings", "method": {"name": "r²SCAN+U (U = 1 eV on V)", "program": "dft", "known_error": "In our tests on 74 crystals, none a known magnet or with a U, 83 quadrupole couplings lay typically 10% from the measured ones, but small ones can be far off, and in four salts with nearly degenerate d orbitals Fe's Mössbauer splittings were mostly 1.6 to 3 times too large."}, "notes": ["The gradients are for atoms at rest. Vzz is the tensor's principal value of largest size. A coupling is the size of eQVzz/h, for the isotope's tabulated quadrupole moment Q (Stone, IAEA, INDC(NDS)-0833, 2021). A site's number counts its element's sites in the structure's order.", "The gradients are those of the magnetic state, whose order, uneven filling of the orbitals or slight distortion can give a site a gradient or an asymmetry that the structure's symmetry forbids. Where it makes a site's atoms differ, the largest is given. An NQR line leaves out the hyperfine field of that order, which would split it.", "The remaining notes are on the crystal's structure and ground state.", "r²SCAN+U can choose the wrong magnetic order, or give one to a crystal that really has none.", "A U can give moments to a compound with one d electron that really has none, as it does the metal SrVO₃, and VO₂, whose ions really pair."], "caution": "Some of these results are doubtful; see the notes after them.", "structure": {"cell": {"a": 10.142, "b": 8.097, "c": 5.672, "beta": 111.24}, "sites": [["Zn", "4e", 0, 0.2041, 0.25], ["Al", "8f", 0.2163, 0.0885, 0.7506], ["V", "4e", 0, 0.5977, 0.25], ["O", "8f", 0.0957, 0.3951, 0.1408], ["O", "8f", 0.1431, 0.2877, 0.7383], ["O", "8f", 0.1484, 0.0404, 0.4272]], "relaxed_in": "r²SCAN+U (U = 1 eV on V)", "starting_structure": "a calculated one from the Alexandria database"}, "values": {"sites": {"Zn": {"Vzz_1e21_V_per_m2": 9.47, "asymmetry": 0.3, "isotope": "67Zn", "quadrupole_coupling_size_MHz": 27.9, "highest_NQR_line_MHz": 8.24}, "Al": {"Vzz_1e21_V_per_m2": 1.37, "asymmetry": 0.87, "Vzz_axis": "at 65° to its shortest bond (to O)", "isotope": "27Al", "quadrupole_coupling_size_MHz": 4.85, "highest_NQR_line_MHz": 1.31}, "V": {"Vzz_1e21_V_per_m2": -3.34, "asymmetry": 0.34, "isotope": "51V", "quadrupole_coupling_size_MHz": 4.2, "highest_NQR_line_MHz": 0.89}, "O1": {"Vzz_1e21_V_per_m2": -1.12, "asymmetry": 0.55, "isotope": "17O", "quadrupole_coupling_size_MHz": 0.695, "highest_NQR_line_MHz": 0.198}, "O2": {"Vzz_1e21_V_per_m2": 3.18, "asymmetry": 0.54, "isotope": "17O", "quadrupole_coupling_size_MHz": 1.97, "highest_NQR_line_MHz": 0.562}, "O3": {"Vzz_1e21_V_per_m2": -5.32, "asymmetry": 0.36, "isotope": "17O", "quadrupole_coupling_size_MHz": 3.3, "highest_NQR_line_MHz": 0.965}}}, "ground_state": {"method": "r²SCAN+U", "program": "dft", "energy_above_hull_meV_per_atom": 104, "magnetic_order": "ferromagnetic"}, "notes_on_the_results": {"notes": ["By Löwdin's projections, Al's p orbital along the axis of Vzz holds 0.40 electrons, and the two across it 0.42 each on average. These counts move charge from anions to cations, so they compare only between sites with like neighbours, and to about 0.03 electron. In our tests an imbalance of under 0.2 electron followed the gradient poorly.", "Where the asymmetry is near 1, Vzz's sign and axis say little.", "The remaining notes are on the crystal's structure and ground state.", "The electrons with a U may settle in several states, and this is the lowest that a search found in this cell."]}, "run_times": {"this_property": ["r²SCAN+U single point with electric field gradients (20 atoms, 240 k-points, spin-polarised): 24 s on 16 vCPUs (AMD EPYC).", "r²SCAN+U single point (20 atoms, 240 k-points, spin-polarised): 31 s on 16 vCPUs (AMD EPYC).", "Together these used 15 vCPU-minutes."]}}